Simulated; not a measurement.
{"formula": "Cd3ZnS4", "space_group": "P-43m", "property": "point defect", "of": {"defect": "Cd on Zn's site"}, "method": {"name": "HSE06 supercell at one k-point, with the atoms held where r²SCAN left them after a search in PBEsol, and corrected for its size", "program": "VASP 6.6.1, with our DFT code for the band gap and the permittivities, and pydefect 0.10.1 for the correction", "known_error": "This sort of defect wasn't checked systematically, but donors' levels deeper than 0.1 eV were 0.3 eV from measured ones on average, and anion vacancies' 0.5 eV."}, "notes": ["VASP then ran HSE06 on one of the defect's structures and on the perfect cell, with the atoms held. Those are the states that were stable in r²SCAN or might become so, and the hybrid hasn't tested any other charge. The valence-band top is the perfect cell's highest level, moved by r²SCAN's step from its k-point to the true top, and the gap of 2.3 eV is HSE06's by our DFT code.", "An electron that might trap itself beside it wasn't sought. Only the nearest neighbours are listed, so longer bonds may be left out.", "The remaining notes are on the crystal's structure and ground state.", "The gap in r²SCAN is typically 20 to 30% too narrow, by our tests."], "structure": {"cell": {"a": 5.753}, "sites": [["Cd", "3c", 0, 0.5, 0.5], ["Zn", "1a", 0, 0, 0], ["S", "4e", 0.2365, 0.2365, 0.2365]], "relaxed_in": "r²SCAN", "starting_structure": "a calculated one from the Materials Project"}, "values": {"host_band_gap_eV": 2.33, "stable_charges": [0], "transition_levels": []}, "ground_state": {"method": "r²SCAN", "program": "our DFT code", "energy_above_hull_meV_per_atom": 13, "magnetic_order": "none"}, "notes_on_the_results": {"notes": ["Charges from +2 to −2 were calculated, in a supercell of 48 atoms whose images lie 10.0 Å apart. There, at one mean-value k-point, away from Γ, VASP relaxed 16 defect structures with PBEsol, and then, with r²SCAN, the best at each charge that the defect held. A relaxation stops, often at its first step in the second functional, once it is predicted to gain under 4 meV more in the first or 8 meV in the second, and that gain is counted. One that runs out of steps may have up to 50 meV left. The size correction (after Kumagai and Oba) uses a static permittivity of 9.1.", "The defect is neutral at every Fermi level, with no level found in the gap. No positive state was found to be stable in the gap. No negative state was found to be stable in the gap.", "Counting from the valence-band top, the study from r²SCAN's energies, in the same gap, has no level in the gap.", "At a charge of 0, it has 4 S at 2.53 Å, where Zn had 4 S at 2.36 Å."]}, "run_times": {"this_property": ["Our DFT code, r²SCAN single point (8 atoms, 54 k-points): 11 s on 4 vCPUs (Intel Xeon).", "Our DFT code, HSE06 single point (8 atoms, 54 k-points): 15 s on 16 vCPUs (AMD EPYC).", "Our DFT code, r²SCAN single point with band energies (8 atoms, 5×5×5 k-mesh, bands at 4 k-points): 6 s on 4 vCPUs (AMD EPYC).", "Our DFT code, r²SCAN DFPT Γ-point phonons, permittivity and Born charges with their ground state (8 atoms, 5×5×5 k-mesh, further k-points of its own for the field's response): 21 s on 16 vCPUs (AMD EPYC).", "pydefect, finite-size charge corrections, 16 runs: 2 to 3 s each on 4 vCPUs (AMD EPYC), summing to 33 s.", "Its runs, timed or not, include those on the perfect crystal, and the semilocal search for the defect's structures."]}}